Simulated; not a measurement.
{"formula": "K3Ce2PrS6", "space_group": "C2/m", "property": "band gap", "method": {"name": "HSE06, without phonons or spin–orbit coupling", "program": "our DFT code", "known_error": "We have no test on such magnets, and in our tests on 44 magnetic insulators of 3d metals HSE06 missed the measured gap by 0.7 eV on average."}, "notes": ["The least direct gap is taken within one spin.", "Real 4f levels can lie within the gap, and absorb light below it.", "Coordinates of k are in the reciprocal axes of the conventional cell.", "The remaining notes are on the crystal's structure and ground state.", "Pr is calculated as trivalent, with its 4f electrons held in the core, so their moment and levels are left out. Its PAW file is pslibrary's, regenerated with an added f projector that was set by agreement with VASP.", "r²SCAN leaves the 4f electron of trivalent Ce at the Fermi level, which can make an insulator a metal. A partly filled 4f shell has several states in r²SCAN, and a calculation can end in one that is up to 0.1 eV per atom above the lowest.", "r²SCAN+rVV10 can choose the wrong magnetic order, or give one to a crystal that really has none."], "caution": "The crystal's structure or ground state is in some doubt; see the notes after the results.", "structure": {"cell": {"a": 7.3, "b": 12.643, "c": 7.663, "beta": 108.51}, "sites": [["K", "2a", 0, 0, 0], ["K", "4g", 0, 0.3334, 0], ["Ce", "4h", 0, 0.1667, 0.5], ["Pr", "2d", 0, 0.5, 0.5], ["S", "4i", 0.2362, 0, 0.711], ["S", "8j", 0.2374, 0.3329, 0.711]], "relaxed_in": "r²SCAN+rVV10", "starting_structure": "a calculated one from the Alexandria database"}, "values": {"band_gap_eV": 2.9, "gap_type": "indirect, but nearly direct", "valence_top_at": "zone-boundary point k = (0, 0, 0.5)", "conduction_bottom_at": "zone-boundary point k = (0, 1, 0)", "least_direct_gap_eV": 2.92, "least_direct_gap_at": "zone-boundary point k = (0, 1, 0)"}, "ground_state": {"method": "r²SCAN+rVV10", "program": "our DFT code", "energy_above_hull_meV_per_atom": 0, "band_gap_eV": 0.73, "magnetic_order_without_the_4f_moments_of_Pr": "ferromagnetic", "kind_of_order_is_decided_in_this_method": false}, "notes_on_the_results": {"notes": ["Both edges belong to the majority spin.", "The remaining notes are on the crystal's structure and ground state.", "The magnetic order is undecided, since the lowest states are too close to rank with confidence.", "The gap depends on the order: in r²SCAN+rVV10 and on the same k-points, another state, with opposed spins and no net moment, has a gap that is 0.10 eV wider."]}, "run_times": {"this_property": ["Our DFT code, HSE06 single point with band energies (12 atoms, 3×3×3 k-mesh, bands at 5 k-points, spin-polarised): 9.5 min on 16 vCPUs (Intel Xeon)."]}}